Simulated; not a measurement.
{"formula": "EuMn2O8", "space_group": "P-3m1", "property": "magnetic ground state among collinear orders", "method": {"name": "r²SCAN+rVV10", "program": "dft", "known_error": "On compounds whose moments are Eu's in our tests, it told rightly whether a magnet has a net moment or is an antiferromagnet in 40 of 65, gave a net moment to 25 of the 51 antiferromagnets, and gave moments to all 6 that have no magnetic order. Its competing phases and elements may have used any of our builds. Put on one zero, their energies agreed within 0.13 meV per atom in nine of ten, but about one magnetic run in fifty ended in another state."}, "notes": ["The moments are spins alone, and a site's is that within a sphere whose radius is about 0.4 of its atom's shortest bond.", "The polarisation is averaged over about 0.1 eV.", "r²SCAN can make the volume of a compound of divalent Eu 5% too small. It also binds trivalent Eu too weakly, by about 0.6 eV for each Eu atom beyond its usual error, in our test against measurement."], "caution": "Some of these results are doubtful; see the notes after them.", "values": {"magnetic_order": "ferromagnetic", "kind_of_order_is_decided_in_this_method": true, "net_moment_μB_per_formula_unit": 7.0, "magnetisation_T": 0.53, "site_moments_μB": {"Eu": 6.21, "Mn": 0.3}, "spin_polarisation_at_fermi_level_percent": 100, "whole_band_gap_of_the_insulating_spin_eV": 2.1, "list_of_orders": [{"order": "parallel spins", "energy_meV_per_magnetic_atom": 0}, {"order": "spins opposed in none of the Eu–Eu pairs at 4.90 Å and 1/3 at 6.03 Å", "energy_meV_per_magnetic_atom": 20}, {"order": "spins opposed in all of the Eu–Eu pairs at 4.90 Å and none at 6.03 Å", "energy_meV_per_magnetic_atom": 22}, {"order": "spins opposed in all of the Eu–Eu pairs at 4.90 Å and 2/3 at 6.03 Å", "energy_meV_per_magnetic_atom": 42}]}, "structure": {"cell": {"a": 6.033, "c": 4.902}, "sites": [["Eu", "1a", 0, 0, 0], ["Mn", "2d", "1/3", "2/3", 0.3671], ["O", "2d", "1/3", "2/3", 0.688], ["O", "6i", 0.1869, 0.8131, 0.2611]], "relaxed_in": "r²SCAN+rVV10", "starting_structure": "a guess, made by putting other elements into another crystal's structure, and relaxing or resizing it with learned potentials"}, "ground_state": {"method": "r²SCAN+rVV10", "program": "dft", "energy_above_hull_meV_per_atom": 207}, "notes_on_the_results": {"notes": ["By their coarse meshes of k-points, the list's energies can be several meV off.", "The crystal's relaxation moved far from the starting structure.", "Its Eu has a moment of about 6 μB, which marks it as trivalent, or nearly so. The real trivalent ion has no moment in its ground state, since its orbital moment, which is left out here, cancels its spin. r²SCAN+rVV10 also puts its one empty majority-spin 4f level at or just above the Fermi level, which closes any real gap or makes it far too narrow.", "No state is clearly lower than this one, of those found from 25 collinear starts. The list's distances and energies, per Eu, are from rougher runs with fewer k-points, on the structure relaxed from parallel spins. The list leaves out further states, from +46 up.", "It is a half-metal, with its gap in the minority spin. r²SCAN puts europium's filled 4f states too high, which often closes a gap, and then makes its magnetic order and spin polarisation unreliable. In that functional the crystal's electrons nearly fill whole bands, so the real one may well be a semiconductor.", "r²SCAN+rVV10 can choose the wrong magnetic order in a metal."]}}